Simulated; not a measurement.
{"formula": "NiMo6Te8", "space_group": "P1", "property": "electric field gradients and quadrupole couplings", "method": {"name": "r²SCAN", "program": "our DFT code", "known_error": "In our tests on 74 crystals, 83 quadrupole couplings of various elements lay typically 10% from the measured ones, and within 25% four times in five, though small ones can be far off."}, "notes": ["The gradients are for atoms at rest. Vzz is the tensor's principal value of largest size. A coupling is the size of eQVzz/h, for the isotope's tabulated quadrupole moment Q (Stone, IAEA, INDC(NDS)-0833, 2021). A site's number counts its element's sites in the structure's order.", "Spin–orbit coupling is left out, which can move the gradients at and beside Te. In our tests it moved some heavy elements' by next to nothing, and Bi's in Bi₂Se₃ by over half.", "The gradient at Ni is less sure than the known error says. In our repeats of gradients over 0.3 × 10²¹ V/m² that passed our other checks, our DFT code's and VASP's sizes differed by over a quarter at 17 of 48 sites of Ni and 12 of 44 of Ir, against 4% of all others."], "caution": "Some of these results are doubtful; see the notes after them.", "structure": {"cell": {"a": 7.161, "b": 7.171, "c": 7.247, "alpha": 90.98, "beta": 95.12, "gamma": 89.98}, "sites": [["Ni", "1a", 0, 0, 0], ["Mo", "1a", 0.4273, 0.4973, 0.0393], ["Mo", "1a", 0.5906, 0.6224, 0.7451], ["Mo", "1a", 0.636, 0.8321, 0.0735], ["Mo", "1a", 0.7239, 0.3222, 0.9189], ["Mo", "1a", 0.7665, 0.5152, 0.2391], ["Mo", "1a", 0.9298, 0.6439, 0.9527], ["Te", "1a", 0.0774, 0.3253, 0.1291], ["Te", "1a", 0.2816, 0.8263, 0.8748], ["Te", "1a", 0.3817, 0.3061, 0.7107], ["Te", "1a", 0.4484, 0.6976, 0.3649], ["Te", "1a", 0.5653, 0.1919, 0.2339], ["Te", "1a", 0.7606, 0.9643, 0.7418], ["Te", "1a", 0.906, 0.4521, 0.6227], ["Te", "1a", 0.9656, 0.8467, 0.2985]], "relaxed_in": "r²SCAN", "starting_structure": "a calculated one from the Materials Project"}, "values": {"sites": {"Ni": {"Vzz_1e21_V_per_m2": -4.8, "asymmetry": 0.68, "isotope": "61Ni", "quadrupole_coupling_size_MHz": 18.8, "highest_NQR_line_MHz": 10.1}, "Mo1": {"Vzz_1e21_V_per_m2": -3.5, "asymmetry": 0.36, "Vzz_axis": "at 49° to its shortest bond (to Mo)", "isotope": "95Mo", "quadrupole_coupling_size_MHz": 1.86, "highest_NQR_line_MHz": 0.545}, "Mo2": {"Vzz_1e21_V_per_m2": 4.06, "asymmetry": 0.26, "Vzz_axis": "towards a neighbouring Te", "isotope": "95Mo", "quadrupole_coupling_size_MHz": 2.16, "highest_NQR_line_MHz": 0.64}, "Mo3": {"Vzz_1e21_V_per_m2": 2.92, "asymmetry": 0.83, "Vzz_axis": "at 65° to its shortest bond (to Mo)", "isotope": "95Mo", "quadrupole_coupling_size_MHz": 1.55, "highest_NQR_line_MHz": 0.422}, "Mo4": {"Vzz_1e21_V_per_m2": 1.92, "asymmetry": 0.77, "Vzz_axis": "at 41° to its shortest bond (to Mo)", "isotope": "95Mo", "quadrupole_coupling_size_MHz": 1.02, "highest_NQR_line_MHz": 0.281}, "Mo5": {"Vzz_1e21_V_per_m2": -2.14, "asymmetry": 0.28, "Vzz_axis": "towards a neighbouring Te", "isotope": "95Mo", "quadrupole_coupling_size_MHz": 1.14, "highest_NQR_line_MHz": 0.336}, "Mo6": {"Vzz_1e21_V_per_m2": 5.37, "asymmetry": 0.71, "Vzz_axis": "at 79° to its shortest bond (to Ni)", "isotope": "95Mo", "quadrupole_coupling_size_MHz": 2.86, "highest_NQR_line_MHz": 0.793}, "Te1": {"Vzz_1e21_V_per_m2": -16.8, "asymmetry": 0.72}, "Te2": {"Vzz_1e21_V_per_m2": 22.6, "asymmetry": 0.63}, "Te3": {"Vzz_1e21_V_per_m2": 13.0, "asymmetry": 0.18}, "Te4": {"Vzz_1e21_V_per_m2": -13.1, "asymmetry": 0.77}, "Te5": {"Vzz_1e21_V_per_m2": 14.0, "asymmetry": 0.52}, "Te6": {"Vzz_1e21_V_per_m2": 15.0, "asymmetry": 0.8}, "Te7": {"Vzz_1e21_V_per_m2": -12.1, "asymmetry": 0.6}, "Te8": {"Vzz_1e21_V_per_m2": 10.6, "asymmetry": 0.49}}}, "ground_state": {"method": "r²SCAN", "program": "our DFT code", "energy_above_hull_meV_per_atom": 0, "magnetic_order": "none"}, "notes_on_the_results": {"notes": ["By Löwdin's projections, Mo1's d orbitals hold 5.36 electrons, and dxy + dx²−y² − (dxz + dyz)/2 − dz² is −0.04, with z along the axis of Vzz; Mo2's d orbitals hold 5.34 electrons, and dxy + dx²−y² − (dxz + dyz)/2 − dz² is +0.03, with z along the axis of Vzz; Mo6's d orbitals hold 5.34 electrons, and dxy + dx²−y² − (dxz + dyz)/2 − dz² is +0.04, with z along the axis of Vzz. These counts move charge from anions to cations, so they compare only between sites with like neighbours, and to about 0.03 electron. A positive imbalance makes Vzz more positive, but uneven p orbitals, which aren't counted, often outweigh it.", "At Ni, Te1, Te2, Te3, Te4, Te5, Te6, Te7 and Te8, a coarser mesh of k-points may change the gradient by up to a quarter, or by 0.04 × 10²¹ V/m² where it is small.", "Where the asymmetry is near 1, Vzz's sign and axis say little."]}, "run_times": {"this_property": ["Our DFT code, r²SCAN single point with electric field gradients, 2 runs (15 atoms): 65 s (250 k-points) and 87 s (540 k-points) on 16 vCPUs (AMD EPYC).", "Our DFT code, r²SCAN single point (15 atoms, 250 k-points): 82 s on 16 vCPUs (AMD EPYC).", "Together these used 62 vCPU-minutes."]}}